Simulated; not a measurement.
{"formula": "C9H13Cl2CuN3", "space_group": "P-1", "property": "Bader charges", "method": {"name": "r²SCAN+rVV10, with Bader's analysis of the density", "program": "our DFT code", "known_error": "In our tests on over 100 crystals, our DFT code's and VASP's mean charges of an element differed by 0.01 e in the median, and by about 0.3 e at most, in perchlorates, where our DFT code's match a calculation with all the electrons."}, "notes": ["Sites are numbered by element in the order of the structure's list, and are given only where an element's atoms differ by 0.05 e or more.", "A Bader charge is not an oxidation state: in a salt it's usually smaller, and in an alloy it also counts how the atoms share the space.", "Our own script averages the atoms' charges, and gives any maximum of the density on a bond between two like atoms of a non-metal or metalloid to those atoms.", "The remaining notes are on the crystal's structure and ground state.", "r²SCAN binds monovalent Cu in halides too weakly against divalent Cu and the metal, by 0.3 to 0.5 eV for each Cu atom in our tests against measurement. So it makes the real CuCl, CuBr and CuI unstable, and halides with less Cu too stable.", "Without a U, the gap in r²SCAN+rVV10 of a compound with moments on an open d shell can be several times too narrow.", "r²SCAN+rVV10 can choose the wrong magnetic order, or give one to a crystal that really has none."], "values": {"mean_charges_e": {"N": -1.23, "H": 0.14, "Cu": 1.06, "C": 0.26, "Cl": -0.72}, "charges_of_unlike_sites_e": {"N1": -1.31, "N2": -1.12, "N3": -1.27, "H1": 0.14, "H2": 0.44, "H3": 0.43, "H4": 0.09, "H5": 0.08, "H6": 0.06, "H7": 0.1, "H8": 0.06, "H9": 0.03, "H10": 0.04, "H11": 0.11, "H12": 0.09, "H13": 0.1, "C1": 0.49, "C2": -0.01, "C3": -0.03, "C4": 0.72, "C5": 0.55, "C6": -0.03, "C7": -0.06, "C8": 0.33, "C9": 0.33, "Cl1": -0.75, "Cl2": -0.69}, "mean_basin_volumes_Å3": {"N": 12.5, "H": 5.8, "Cu": 11.2, "C": 9.7, "Cl": 32.7}}, "structure": {"cell": {"a": 7.243, "b": 8.565, "c": 9.321, "alpha": 80.96, "beta": 77.2, "gamma": 84.5}, "sites": [["N", "2i", 0.1068, 0.3154, 0.0387], ["N", "2i", 0.1286, 0.7159, 0.532], ["N", "2i", 0.1926, 0.7842, 0.7813], ["H", "2i", 0.0702, 0.8333, 0.2132], ["H", "2i", 0.0855, 0.8216, 0.4769], ["H", "2i", 0.1177, 0.6284, 0.472], ["H", "2i", 0.2293, 0.2667, 0.6229], ["H", "2i", 0.2748, 0.9894, 1.0104], ["H", "2i", 0.304, 0.9535, 0.6077], ["H", "2i", 0.3565, 0.4223, 0.0061], ["H", "2i", 0.3737, 0.8021, 0.0616], ["H", "2i", 0.3883, 0.6055, 0.5691], ["H", "2i", 0.4102, 0.7737, 0.4289], ["H", "2i", 0.4488, 0.397, 0.7372], ["H", "2i", 0.4592, 0.9035, 0.8796], ["H", "2i", 0.4806, 0.8227, 0.6763], ["Cu", "2i", 0.0303, 0.2982, 0.2616], ["C", "2i", 0.0135, 0.7537, 0.0208], ["C", "2i", 0.027, 0.2259, 0.8304], ["C", "2i", 0.195, 0.2798, 0.7401], ["C", "2i", 0.1869, 0.8067, 0.915], ["C", "2i", 0.2666, 0.3676, 0.9519], ["C", "2i", 0.3161, 0.3523, 0.8016], ["C", "2i", 0.3336, 0.8795, 0.9669], ["C", "2i", 0.3296, 0.7248, 0.5375], ["C", "2i", 0.3391, 0.8303, 0.6518], ["Cl", "2i", 0.2097, 0.0417, 0.3111], ["Cl", "2i", 0.2467, 0.4581, 0.2961]], "relaxed_in": "r²SCAN+rVV10", "starting_structure": "a measured one from the Crystallography Open Database"}, "ground_state": {"method": "r²SCAN+rVV10", "program": "our DFT code", "energy_above_hull_meV_per_atom": 187, "magnetic_order": "antiferromagnetic"}, "notes_on_the_results": {"notes": ["The remaining notes are on the crystal's structure and ground state.", "Its volume ends 6% smaller than in the measured structure from which it began. The calculation leaves out thermal and zero-point expansion."]}, "run_times": {"this_property": ["Our DFT code, r²SCAN+rVV10 single point with Bader charges (56 atoms, 75 k-points, spin-polarised): 3.0 min on 16 vCPUs (AMD EPYC)."]}}